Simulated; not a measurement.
{"formula": "TmOs2Si2", "space_group": "I4/mmm", "property": "Bader charges", "method": {"name": "r²SCAN, with Bader's analysis of the density", "program": "our DFT code", "known_error": "In our tests on ten compounds of lanthanides with 4f in the core, our DFT code's charge on the lanthanide was 0.03 to 0.08 e higher than VASP's, and no other element's differed by more."}, "notes": ["A Bader charge is not an oxidation state: in a salt it's usually smaller, and in an alloy it also counts how the atoms share the space.", "Our own script averages the atoms' charges, and gives any maximum of the density on a bond between two like atoms of a non-metal or metalloid to those atoms.", "Electrons between the atoms, as in an electride, count as an atom's unless the density has a maximum there.", "The values leave out spin–orbit coupling.", "The remaining notes are on the crystal's structure and ground state.", "Tm is calculated as trivalent, with its 4f electrons held in the core, so their moment and levels are left out. Its PAW file is pslibrary's, regenerated with an added f projector that was set by agreement with VASP.", "The ground state's values with spin–orbit coupling are our DFT code's without it, plus the changes that VASP finds in r²SCAN, since our DFT code can't add it with our PAW files that hold 4f electrons in the core."], "structure": {"cell": {"a": 4.149, "c": 9.508}, "sites": [["Tm", "2a", 0, 0, 0], ["Os", "4d", 0, 0.5, 0.25], ["Si", "4e", 0, 0, 0.372]], "relaxed_in": "r²SCAN", "starting_structure": "a calculated one from the Materials Project"}, "values": {"mean_charges_e": {"Tm": 1.75, "Os": -1.6, "Si": 0.72}, "mean_basin_volumes_Å3": {"Tm": 14.6, "Os": 21.7, "Si": 11.9}}, "ground_state": {"method": "r²SCAN", "program": "our DFT code", "energy_above_hull_meV_per_atom": 0, "magnetic_order_without_4f_moments": "none"}, "run_times": {"this_property": ["Our DFT code, r²SCAN single point with Bader charges (5 atoms, 1,152 k-points): 35 s on 4 vCPUs (AMD EPYC)."]}}